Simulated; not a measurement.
{"series": "XPS lines: one dangling bond's passivants (at H102, a dangling bond on Si, backed by two Si and one O) in a stack of HfO₂/SiO₂ on Si(001), by the passivant", "what_changes": "the passivant. The atom with the hole differs too, as each member says", "about": "These values are gathered from the members' own records, and the series may have further members that aren't given here. A pair of members is compared in the methods that have both. The methods disagree on it if two put it in opposite orders, each by more than any stated margin, and it's otherwise too close to tell if one is within that margin. Signs are counted likewise. A percentage is null where the mean size is within the margin. Agreement between methods doesn't show that they're right.", "quantities": [{"quantity": "the change that the defect makes in an atom's O 1s binding energy, in eV, with the defect in charge 0", "methods_and_checks": ["XPS binding energies by ΔSCF in VASP 6.6.1, with plane waves to 420 eV and PAW potentials, in the screened hybrid HSE06, the meta-GGA r²SCAN and the GGA PBEsol, each self-consistent. A binding energy is the total energy with one core electron taken from one atom, less the ground state's, with the atoms held. The valence electrons relax about the hole. The hole is spherical and has no spin, and the other core electrons are frozen, so there are no multiplets, spin–orbit splittings, satellites or widths. The structures were relaxed beforehand in our DFT code's HSE06. The runs have the one k-point (¼, ¼, ¼). The electron leaves the cell, and the hole's periodic images are removed by this study's own solution of Komsa and Pasquarello's model, with the layers' calculated optical permittivities. That leaves a lone hole at its nearest interface, with the thick layer on each side going on for ever, and with any layer of under 8.5 Å between them as it is. No layer has free carriers. The defect has the lowest form that a search found near its site, from starts that were built by rule or proposed by learned potentials. It's named as it was built, and its bonds show what it became. Only a few of the added and near atoms have a hole. Most near ones were picked for a bond to an added atom or for the largest change of their potential in our DFT code, so they aren't typical. Each charge has the spin that a search for lower electronic states found in our DFT code, and keeps it with the hole. Of the charges that stayed at the defect, those given are up to three that HSE06 has lowest as the Fermi level crosses the gap of Si, with the one at its top, and the neutral one of a bare O vacancy. None under −4 was tried, and those over +4 only for some impurities and added protons. The defect's own images are removed by that model too, with static permittivities, and its cell is lined up with the clean stack at the far atoms. Each binding energy is calculated as a difference from the same line in a gas, and put on an absolute scale by the measured O 1s at 539.9 eV in H₂O (as given in Huang, J. Chem. Theory Comput., 20, 7990, 2024). A shift uses no measured value. The valence edge of Si is its bulk's, at the layer's middle in the clean stack, in each functional's own bands, and a crystal's includes spin–orbit coupling. Its distance from this cell's last filled level is our DFT code's, with r²SCAN's for PBEsol. A measurement from the Fermi level is higher by that level's height over the edge. Against measurements, this study's HSE06 values (r²SCAN's at metals) were off on average by 0.32 eV (28.4%) in 55 shifts of atoms at interfaces or defects (with the right sign in 50 of the 51 of 0.3 eV or more), 0.33 eV (12.1%) in 16 shifts between layers (with the right sign in 16 of the 16 of 0.3 eV or more) and 0.42 eV (42% of a typical shift of 1 eV) in 38 lines counted from another element's or from a metal's Fermi level. Our marks are 25% with nine right signs in ten for each of the first two groups, and 0.5 eV for the third. By those, the first misses. Without GeO₂'s values, whose miss led us to change Ge's PAW file, the first group was 0.29 eV (26.6%) off, and the first misses. 49 more measured values have no calculated one. A measured peak's assignment to a bonding is itself often inferred, and some were measured on another shell, as Ga's and Ge's 3d. Of the shifts in the first two groups, O's 12 were 0.50 eV (32.1%) off. As a test of the frozen core, HSE06's shifts between gas molecules were set against all-electron ΔSCF in PySCF: O 1s was, on average over 15 shifts, 0.02 eV (1%) off. Each value is one atom's, in one small model, and atoms of one bonding differ by a few tenths of an eV in a glass. The core is frozen but for the hole."], "members": [{"member": "a dangling bond on Si, backed by two Si and one O, with Al in place of the Si (built at H102 and Si91), 0.7 Å into the Si from interface 1: O97, bonded to the added Al, with bonds to one Al and one Si", "HSE06": -0.63, "r²SCAN": -0.64, "PBEsol": -0.61}, {"member": "a dangling bond on Si, backed by two Si and one O, with As in place of the Si (built at H102 and Si91), 0.5 Å into the Si from interface 1: O97, bonded to the added As, with bonds to one As and one Si", "HSE06": -0.54, "r²SCAN": -0.54, "PBEsol": -0.51}, {"member": "a dangling bond on Si, backed by two Si and one O, with B in place of the Si (built at H102 and Si91), 1.0 Å into the Si from interface 1: O97, bonded to the added B, with bonds to one B and one Si", "HSE06": 0.41, "r²SCAN": 0.37, "PBEsol": 0.38}, {"member": "a dangling bond on Si, backed by two Si and one O, with Br (built at H102), 0.2 Å into the Si from interface 1: O97, 2.4 Å from the defect's centre, with bonds to two Si", "HSE06": 0.18, "r²SCAN": 0.17, "PBEsol": 0.15}, {"member": "a dangling bond on Si, backed by two Si and one O, with CH₃ (built at H102), 0.2 Å into the amorphous SiO₂ from interface 1: O205, 3.4 Å from the defect's centre, with bonds to two Si", "HSE06": 0.0, "r²SCAN": 0.0, "PBEsol": 0.01}, {"member": "a dangling bond on Si, backed by two Si and one O, with Cl (built at H102), 0.2 Å into the Si from interface 1: O97, 2.3 Å from the defect's centre, with bonds to two Si", "HSE06": 0.18, "r²SCAN": 0.17, "PBEsol": 0.15}, {"member": "a dangling bond on Si, backed by two Si and one O, with F (built at H102), 0.2 Å into the Si from interface 1: O97, 2.1 Å from the defect's centre, with bonds to two Si", "HSE06": 0.18, "r²SCAN": 0.17, "PBEsol": 0.16}, {"member": "a dangling bond on Si, backed by two Si and one O, with NH₂ (built at H102), 0.2 Å into the amorphous SiO₂ from interface 1: O205, 3.4 Å from the defect's centre, with bonds to two Si", "HSE06": 0.1, "r²SCAN": 0.1, "PBEsol": 0.11}, {"member": "a dangling bond on Si, backed by two Si and one O, with OH (built at H102), 0.2 Å into the amorphous SiO₂ from interface 1: O205, 3.3 Å from the defect's centre, with bonds to two Si", "HSE06": 0.15, "r²SCAN": 0.15, "PBEsol": 0.15}, {"member": "a dangling bond on Si, backed by two Si and one O, with P in place of the Si (built at H102 and Si91), 0.5 Å into the Si from interface 1: O97, bonded to the added P, with bonds to one P and one Si", "HSE06": 0.11, "r²SCAN": 0.12, "PBEsol": 0.12}, {"member": "a dangling bond on Si, backed by two Si and one O, with SH (built at H102), at interface 1: O101, 2.9 Å from the defect's centre, with bonds to two Si", "HSE06": 0.08, "r²SCAN": 0.08, "PBEsol": 0.09}, {"member": "a dangling bond on Si, backed by two Si and one O, with Sb in place of the Si (built at H102 and Si91), 0.3 Å into the Si from interface 1: O97, bonded to the added Sb, with bonds to one Sb and one Si", "HSE06": -0.91, "r²SCAN": -0.91, "PBEsol": -0.86}], "agreement": {"margin": 0.1, "all methods": {"on_each_member's_sign": {"agree": 9, "disagree": 0, "too_close_to_tell": 3}, "on_each_pair's_order": {"agree": 42, "disagree": 0, "too_close_to_tell": 24}}, "r²SCAN against HSE06": {"on_each_member's_sign": {"agree": 9, "disagree": 0, "too_close_to_tell": 3}, "on_each_pair's_order": {"agree": 42, "disagree": 0, "too_close_to_tell": 24}, "mean_difference": -0.00583, "mean_absolute_difference_as_percent_of_the_mean_size": 2.6, "mean_absolute_difference_in_changes_between_members_as_percent_of_their_mean_size": 2.8}, "PBEsol against HSE06": {"on_each_member's_sign": {"agree": 9, "disagree": 0, "too_close_to_tell": 3}, "on_each_pair's_order": {"agree": 42, "disagree": 0, "too_close_to_tell": 24}, "mean_difference": 0.0025, "mean_absolute_difference_as_percent_of_the_mean_size": 7.2, "mean_absolute_difference_in_changes_between_members_as_percent_of_their_mean_size": 7.0}}}, {"quantity": "the change that the defect makes in an atom's Si 2p binding energy, in eV, with the defect in charge 0", "methods_and_checks": ["XPS binding energies by ΔSCF in VASP 6.6.1, with plane waves to 420 eV and PAW potentials, in the screened hybrid HSE06, the meta-GGA r²SCAN and the GGA PBEsol, each self-consistent. A binding energy is the total energy with one core electron taken from one atom, less the ground state's, with the atoms held. The valence electrons relax about the hole. The hole is spherical and has no spin, and the other core electrons are frozen, so there are no multiplets, spin–orbit splittings, satellites or widths. The structures were relaxed beforehand in our DFT code's HSE06. The runs have the one k-point (¼, ¼, ¼). The electron leaves the cell, and the hole's periodic images are removed by this study's own solution of Komsa and Pasquarello's model, with the layers' calculated optical permittivities. That leaves a lone hole at its nearest interface, with the thick layer on each side going on for ever, and with any layer of under 8.5 Å between them as it is. No layer has free carriers. The defect has the lowest form that a search found near its site, from starts that were built by rule or proposed by learned potentials. It's named as it was built, and its bonds show what it became. Only a few of the added and near atoms have a hole. Most near ones were picked for a bond to an added atom or for the largest change of their potential in our DFT code, so they aren't typical. Each charge has the spin that a search for lower electronic states found in our DFT code, and keeps it with the hole. Of the charges that stayed at the defect, those given are up to three that HSE06 has lowest as the Fermi level crosses the gap of Si, with the one at its top, and the neutral one of a bare O vacancy. None under −4 was tried, and those over +4 only for some impurities and added protons. The defect's own images are removed by that model too, with static permittivities, and its cell is lined up with the clean stack at the far atoms. Each binding energy is calculated as a difference from the same line in a gas, and put on an absolute scale by the measured Si 2p at 107.3 eV in SiH₄ (as given in Ozaki, arXiv:1607.05544, 2016). A shift uses no measured value. The valence edge of Si is its bulk's, at the layer's middle in the clean stack, in each functional's own bands, and a crystal's includes spin–orbit coupling. Its distance from this cell's last filled level is our DFT code's, with r²SCAN's for PBEsol. A measurement from the Fermi level is higher by that level's height over the edge. Against measurements, this study's HSE06 values (r²SCAN's at metals) were off on average by 0.32 eV (28.4%) in 55 shifts of atoms at interfaces or defects (with the right sign in 50 of the 51 of 0.3 eV or more), 0.33 eV (12.1%) in 16 shifts between layers (with the right sign in 16 of the 16 of 0.3 eV or more) and 0.42 eV (42% of a typical shift of 1 eV) in 38 lines counted from another element's or from a metal's Fermi level. Our marks are 25% with nine right signs in ten for each of the first two groups, and 0.5 eV for the third. By those, the first misses. Without GeO₂'s values, whose miss led us to change Ge's PAW file, the first group was 0.29 eV (26.6%) off, and the first misses. 49 more measured values have no calculated one. A measured peak's assignment to a bonding is itself often inferred, and some were measured on another shell, as Ga's and Ge's 3d. Of the shifts in the first two groups, Si's 36 were 0.20 eV (10.8%) off. As a test of the frozen core, HSE06's shifts between gas molecules were set against all-electron ΔSCF in PySCF: Si 2p was, on average over 5 shifts, 0.26 eV (12%) too large. Each value is one atom's, in one small model, and atoms of one bonding differ by a few tenths of an eV in a glass. The core is frozen but for the hole."], "members": [{"member": "a dangling bond on Si, backed by two Si and one O, with Al in place of the Si (built at H102 and Si91), 0.7 Å into the Si from interface 1: Si88, bonded to the added Al, with bonds to three Si and one Al", "HSE06": -0.26, "r²SCAN": -0.26, "PBEsol": -0.23}, {"member": "a dangling bond on Si, backed by two Si and one O, with As in place of the Si (built at H102 and Si91), 0.5 Å into the Si from interface 1: Si81, bonded to the added As, with bonds to three Si and one As", "HSE06": 0.28, "r²SCAN": 0.28, "PBEsol": 0.25}, {"member": "a dangling bond on Si, backed by two Si and one O, with B in place of the Si (built at H102 and Si91), 1.0 Å into the Si from interface 1: Si88, bonded to the added B, with bonds to three Si and one B", "HSE06": 0.0, "r²SCAN": -0.01, "PBEsol": -0.01}, {"member": "a dangling bond on Si, backed by two Si and one O, with Br (built at H102), 0.2 Å into the Si from interface 1: Si91, bonded to the added Br, with bonds to two Si, one Br and one O", "HSE06": 0.65, "r²SCAN": 0.61, "PBEsol": 0.57}, {"member": "a dangling bond on Si, backed by two Si and one O, with CH₃ (built at H102), 0.2 Å into the amorphous SiO₂ from interface 1: Si91, bonded to the added C, with bonds to two Si, one C and one O", "HSE06": -0.07, "r²SCAN": -0.07, "PBEsol": -0.05}, {"member": "a dangling bond on Si, backed by two Si and one O, with Cl (built at H102), 0.2 Å into the Si from interface 1: Si91, bonded to the added Cl, with bonds to two Si, one Cl and one O", "HSE06": 0.74, "r²SCAN": 0.72, "PBEsol": 0.67}, {"member": "a dangling bond on Si, backed by two Si and one O, with F (built at H102), 0.2 Å into the Si from interface 1: Si91, bonded to the added F, with bonds to two Si, one F and one O", "HSE06": 0.94, "r²SCAN": 0.92, "PBEsol": 0.86}, {"member": "a dangling bond on Si, backed by two Si and one O, with NH₂ (built at H102), 0.2 Å into the amorphous SiO₂ from interface 1: Si91, bonded to the added N, with bonds to two Si, one N and one O", "HSE06": 0.14, "r²SCAN": 0.14, "PBEsol": 0.12}, {"member": "a dangling bond on Si, backed by two Si and one O, with OH (built at H102), 0.2 Å into the amorphous SiO₂ from interface 1: Si91, bonded to the added O, with bonds to two O and two Si", "HSE06": 0.51, "r²SCAN": 0.51, "PBEsol": 0.47}, {"member": "a dangling bond on Si, backed by two Si and one O, with P in place of the Si (built at H102 and Si91), 0.5 Å into the Si from interface 1: Si81, bonded to the added P, with bonds to three Si and one P", "HSE06": 0.33, "r²SCAN": 0.32, "PBEsol": 0.29}, {"member": "a dangling bond on Si, backed by two Si and one O, with SH (built at H102), at interface 1: Si91, bonded to the added S, with bonds to two Si, one O and one S", "HSE06": 0.31, "r²SCAN": 0.28, "PBEsol": 0.27}, {"member": "a dangling bond on Si, backed by two Si and one O, with Sb in place of the Si (built at H102 and Si91), 0.3 Å into the Si from interface 1: Si81, bonded to the added Sb, with bonds to three Si and one Sb", "HSE06": 0.09, "r²SCAN": 0.08, "PBEsol": 0.08}], "agreement": {"margin": 0.1, "all methods": {"on_each_member's_sign": {"agree": 9, "disagree": 0, "too_close_to_tell": 3}, "on_each_pair's_order": {"agree": 58, "disagree": 0, "too_close_to_tell": 8}}, "r²SCAN against HSE06": {"on_each_member's_sign": {"agree": 9, "disagree": 0, "too_close_to_tell": 3}, "on_each_pair's_order": {"agree": 58, "disagree": 0, "too_close_to_tell": 8}, "mean_difference": -0.0117, "mean_absolute_difference_as_percent_of_the_mean_size": 3.2, "mean_absolute_difference_in_changes_between_members_as_percent_of_their_mean_size": 3.5}, "PBEsol against HSE06": {"on_each_member's_sign": {"agree": 9, "disagree": 0, "too_close_to_tell": 3}, "on_each_pair's_order": {"agree": 58, "disagree": 0, "too_close_to_tell": 8}, "mean_difference": -0.0308, "mean_absolute_difference_as_percent_of_the_mean_size": 10.9, "mean_absolute_difference_in_changes_between_members_as_percent_of_their_mean_size": 9.9}}}]}